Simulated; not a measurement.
{"formula": "CoRh2Ge4", "space_group": "C2/m", "property": "magnetic moments under pressure", "method": {"name": "r²SCAN, from cells of slightly less and more volume with the shape and atoms relaxed, at 0 K", "program": "dft", "known_error": "In our tests of r²SCAN on three strongly magnetic metals, the net moment's fall with pressure was within 12% of the measured one in two of them, but three times too small in YFe₂, and in 29 crystals whose d ln m/d ln V was 1 or more, another meta-GGA found no magnetic order in half, and typically differed by a factor of two in the rest."}, "notes": ["The remaining notes are on the crystal's structure and ground state.", "r²SCAN puts the magnetic metals Cr, Fe and Co too low in energy beside many of their compounds, so one that has been made can seem unstable, most of all where that element is among its competing phases."], "caution": "The crystal's structure or ground state is in some doubt; see the notes after the results.", "values": {"log_moment_slope_with_log_volume": null, "hydrostatic_bulk_modulus_GPa": 124}, "structure": {"cell": {"a": 11.916, "b": 3.337, "c": 6.274, "beta": 115.74}, "sites": [["Co", "2a", 0, 0, 0], ["Rh", "4i", 0.2566, 0, 0.3084], ["Ge", "4i", 0.1499, 0, 0.8532], ["Ge", "4i", 0.4095, 0, 0.7135]], "relaxed_in": "r²SCAN", "starting_structure": "a calculated one from the Alexandria database"}, "ground_state": {"method": "r²SCAN", "program": "dft", "energy_above_hull_meV_per_atom": 65, "magnetic_order": "antiferromagnetic", "kind_of_order_is_decided_in_this_method": false}, "notes_on_the_results": {"notes": ["With 2% less and more volume (steps of 0.02 in ln V), and the shape and atoms relaxed, in the same magnetic order, the pressure changes by +2.60 and −2.36 GPa, which is a bulk modulus of 124 GPa. Each 1% of volume changes a by 0.34%, b by 0.45% and c by 0.17%, and the angles too.", "The moments are too weak for a slope, at 0.039 μB per atom. From the squeezed cell to the stretched one, the integral of the spin density's size is 0.008, 0.039 and 0.058 μB per atom.", "The remaining notes are on the crystal's structure and ground state.", "The magnetic order is undecided, since the lowest states are too close to rank with confidence. DFT often gives a metal weak moments that the real one lacks, so this one's may not be real."]}, "run_times": {"this_property": ["r²SCAN relaxation in a fixed cell, 13 runs (14 atoms, 432 k-points, spin-polarised): from 65 s (2 steps) to 2.0 min (5 steps) on 16 vCPUs (AMD EPYC), summing to 21 min."]}}